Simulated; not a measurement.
{"material": "amorphous La₀.₇Sc₀.₃O₁.₅ on 4H-SiC", "family": "amorphous insulators on GaN and silicon carbide", "design": {"channel": "4H-SiC", "host": "La", "guest": "Sc", "share": 0.3, "nitrogen": 0}, "what": "one periodic stack of amorphous La₀.₇Sc₀.₃O₁.₅ and 4H-SiC(0001), with two interfaces", "formula": "La25Sc11C120H24O66Si120", "method": "Quenched from the melt with the learned potential PET-MAD, and partly relaxed in r²SCAN with the channel's inner planes held. The barriers use this stack's line-up, HSE06 edges for the channel, and dielectric-dependent PBE0 edges for the vibrating glass. The channel is two mirrored halves, whose backs are capped with hydrogen and face each other across a gap.", "check_against_measurements": {"summary": "Barriers for holes were compared with 18 photoemission values from three groups, mostly of simple oxides on GaN. A change of insulator within one group's values was 0.63 eV off, against 1.03 eV for predicting no change, but among the metal oxides alone it was hardly better than predicting no change. Barriers for electrons failed the same check (1.6 eV off, no better than no change), and oxynitrides, the interface's own dipole and the other properties are unchecked.", "properties": {"barrier for holes": {"bar": "missed, with an error in a change of 0.63 eV, where 0.5 was allowed and predicting no change gives 1.03", "least_change_taken_as_resolved": "0.65 eV"}}, "failed": {"barrier for electrons": "an error in a change of 1.63 eV, against a bar of 0.50 and 1.60 for predicting no change"}}, "known_limit": "Against 12 measured cases on GaN and SiC, ten of this method's conduction edges were within about 0.8 eV, as often high as low. MgO's was about 3 eV too low, and that of an oxide of Al and Ti 1.5 eV too high. So a change in the barrier for electrons between insulators was no better than predicting none.", "caveats": ["By our own rule, a cell is partly crystallised if its cations' strongest Bragg peak is over half a perfect crystal's. Glassy ones have 0.15 to 0.4 of it, and some lie between.", "The hybrid's gaps of these glasses can miss those of real films by about 2 eV either way. Silica's is 9.9 eV against a measured 8.9 (Afanas'ev and Stesmans, 2000), and MgO's barriers on GaN are 2.3 eV for holes and 0.1 for electrons, against a measured 1.2 and 2.8 (Supardan and colleagues, 2019)."], "quench_ps": 13.8, "partly_crystallised": false, "strongest_bragg_peak_of_the_cations": 0.417, "barriers_ev": {"electrons": 0.556, "holes": 1.48}, "r2scan_gap_at_one_k_point_ev": 1.808, "largest_force_left_ev_angstrom": 0.069, "structure_from_learned_potential": {"lattice_angstrom": [[9.228, 5.328, 0.0], [-9.228, 5.328, 0.0], [0.0, 0.0, 45.808]], "sites_fractional": [["Si", 0.9989, 0.4958, 0.5994], ["Si", 0.1599, 0.8261, 0.599], ["Si", 0.0027, 0.999, 0.5984], ["Si", 0.1683, 0.3318, 0.5996], ["Si", 0.3347, 0.668, 0.5995], ["Si", 0.335, 0.1678, 0.5998], ["Si", 0.4999, 0.4998, 0.5946], ["Si", 0.6651, 0.8297, 0.5987], ["Si", 0.5004, 0.997, 0.5991], ["Si", 0.6677, 0.3352, 0.5992], ["Si", 0.8303, 0.6644, 0.5978], ["Si", 0.8374, 0.1641, 0.5992], ["C", 0.1657, 0.6632, 0.5852], ["C", 0.3311, 0.9969, 0.5862], ["C", 0.1693, 0.1671, 0.5848], ["C", 0.3324, 0.5004, 0.5847], ["C", 0.4998, 0.8322, 0.5844], ["C", 0.5007, 0.3315, 0.5843], ["C", 0.6666, 0.6663, 0.5834], ["C", 0.8335, 0.9972, 0.5849], ["C", 0.6684, 0.1666, 0.5859], ["C", 0.834, 0.4984, 0.5846], ["C", 0.9983, 0.8308, 0.5842], ["C", 0.0013, 0.3317, 0.5851], ["Si", 0.1664, 0.666, 0.5438], ["Si", 0.3326, 0.9993, 0.5442], ["Si", 0.1672, 0.1668, 0.5437], ["Si", 0.333, 0.5001, 0.5433], ["Si", 0.4998, 0.8332, 0.5435], ["Si", 0.5, 0.333, 0.5431], ["Si", 0.6666, 0.6667, 0.5427], ["Si", 0.8332, 0.9996, 0.5437], ["Si", 0.6671, 0.1667, 0.5441], ["Si", 0.8336, 0.4995, 0.5435], ["Si", 0.9998, 0.833, 0.5433], ["Si", 0.0001, 0.333, 0.5438], ["C", 0.1667, 0.5, 0.5297], ["C", 0.3333, 0.8333, 0.5297], ["C", 0.1667, 1.0, 0.5297], ["C", 0.3333, 0.3333, 0.5297], ["C", 0.5, 0.6667, 0.5297], ["C", 0.5, 0.1667, 0.5297], ["C", 0.6667, 0.5, 0.5297], ["C", 0.8333, 0.8333, 0.5297], ["C", 0.6667, 1.0, 0.5297], ["C", 0.8333, 0.3333, 0.5297], ["C", 0.0, 0.6667, 0.5297], ["C", 0.0, 0.1667, 0.5297], ["Si", 0.1667, 0.5, 0.4883], ["Si", 0.3333, 0.8333, 0.4883], ["Si", 0.1667, 1.0, 0.4883], ["Si", 0.3333, 0.3333, 0.4883], ["Si", 0.5, 0.6667, 0.4883], ["Si", 0.5, 0.1667, 0.4883], ["Si", 0.6667, 0.5, 0.4883], ["Si", 0.8333, 0.8333, 0.4883], ["Si", 0.6667, 1.0, 0.4883], ["Si", 0.8333, 0.3333, 0.4883], ["Si", 0.0, 0.6667, 0.4883], ["Si", 0.0, 0.1667, 0.4883], ["C", 0.1667, 0.6667, 0.4745], ["C", 0.3333, 0.0, 0.4745], ["C", 0.1667, 0.1667, 0.4745], ["C", 0.3333, 0.5, 0.4745], ["C", 0.5, 0.8333, 0.4745], ["C", 0.5, 0.3333, 0.4745], ["C", 0.6667, 0.6667, 0.4745], ["C", 0.8333, 0.0, 0.4745], ["C", 0.6667, 0.1667, 0.4745], ["C", 0.8333, 0.5, 0.4745], ["C", 0.0, 0.8333, 0.4745], ["C", 0.0, 0.3333, 0.4745], ["Si", 0.1667, 0.6667, 0.4333], ["Si", 0.3333, 0.0, 0.4333], ["Si", 0.1667, 0.1667, 0.4333], ["Si", 0.3333, 0.5, 0.4333], ["Si", 0.5, 0.8333, 0.4333], ["Si", 0.5, 0.3333, 0.4333], ["Si", 0.6667, 0.6667, 0.4333], ["Si", 0.8333, 0.0, 0.4333], ["Si", 0.6667, 0.1667, 0.4333], ["Si", 0.8333, 0.5, 0.4333], ["Si", 0.0, 0.8333, 0.4333], ["Si", 0.0, 0.3333, 0.4333], ["C", 1.0, 0.5, 0.4197], ["C", 0.1667, 0.8333, 0.4197], ["C", 0.0, 0.0, 0.4197], ["C", 0.1667, 0.3333, 0.4197], ["C", 0.3333, 0.6667, 0.4197], ["C", 0.3333, 0.1667, 0.4197], ["C", 0.5, 0.5, 0.4197], ["C", 0.6667, 0.8333, 0.4197], ["C", 0.5, 1.0, 0.4197], ["C", 0.6667, 0.3333, 0.4197], ["C", 0.8333, 0.6667, 0.4197], ["C", 0.8333, 0.1667, 0.4197], ["Si", 1.0, 0.5, 0.3784], ["Si", 0.1667, 0.8333, 0.3784], ["Si", 0.0, 0.0, 0.3784], ["Si", 0.1667, 0.3333, 0.3784], ["Si", 0.3333, 0.6667, 0.3784], ["Si", 0.3333, 0.1667, 0.3784], ["Si", 0.5, 0.5, 0.3784], ["Si", 0.6667, 0.8333, 0.3784], ["Si", 0.5, 1.0, 0.3784], ["Si", 0.6667, 0.3333, 0.3784], ["Si", 0.8333, 0.6667, 0.3784], ["Si", 0.8333, 0.1667, 0.3784], ["C", 0.1667, 0.6667, 0.3646], ["C", 0.3333, 0.0, 0.3646], ["C", 0.1667, 0.1667, 0.3646], ["C", 0.3333, 0.5, 0.3646], ["C", 0.5, 0.8333, 0.3646], ["C", 0.5, 0.3333, 0.3646], ["C", 0.6667, 0.6667, 0.3646], ["C", 0.8333, 0.0, 0.3646], ["C", 0.6667, 0.1667, 0.3646], ["C", 0.8333, 0.5, 0.3646], ["C", 0.0, 0.8333, 0.3646], ["C", 0.0, 0.3333, 0.3646], ["H", 0.1667, 0.6667, 0.3413], ["H", 0.3333, 0.0, 0.3413], ["H", 0.1667, 0.1667, 0.3413], ["H", 0.3333, 0.5, 0.3413], ["H", 0.5, 0.8333, 0.3413], ["H", 0.5, 0.3333, 0.3413], ["H", 0.6667, 0.6667, 0.3413], ["H", 0.8333, 0.0, 0.3413], ["H", 0.6667, 0.1667, 0.3413], ["H", 0.8333, 0.5, 0.3413], ["H", 0.0, 0.8333, 0.3413], ["H", 0.0, 0.3333, 0.3413], ["Si", 0.0016, 0.5033, 0.999], ["Si", 0.1691, 0.8388, 0.9997], ["Si", 0.0003, 0.0016, 0.9992], ["Si", 0.1672, 0.334, 0.0017], ["Si", 0.3314, 0.6627, 0.9992], ["Si", 0.3339, 0.1742, 0.9993], ["Si", 0.5065, 0.5037, 0.9995], ["Si", 0.6672, 0.8353, 0.9998], ["Si", 0.4978, 0.0027, 0.9986], ["Si", 0.6683, 0.3354, 0.9981], ["Si", 0.8402, 0.6681, 0.9998], ["Si", 0.834, 0.1694, 0.9993], ["C", 0.1675, 0.669, 0.0132], ["C", 0.3344, 0.0058, 0.0133], ["C", 0.1659, 0.1667, 0.0142], ["C", 0.337, 0.5006, 0.014], ["C", 0.4981, 0.8341, 0.0128], ["C", 0.5031, 0.336, 0.0132], ["C", 0.6717, 0.67, 0.0134], ["C", 0.8341, 0.003, 0.0133], ["C", 0.6668, 0.1678, 0.0127], ["C", 0.8344, 0.4997, 0.0137], ["C", 0.0021, 0.8366, 0.0139], ["C", 0.0001, 0.336, 0.0135], ["Si", 0.1667, 0.6671, 0.0545], ["Si", 0.3336, 0.0012, 0.0545], ["Si", 0.1665, 0.1667, 0.0551], ["Si", 0.3337, 0.4997, 0.055], ["Si", 0.4994, 0.8335, 0.0543], ["Si", 0.5008, 0.3338, 0.0545], ["Si", 0.6675, 0.6671, 0.0546], ["Si", 0.8334, 0.0006, 0.0546], ["Si", 0.6665, 0.1668, 0.0543], ["Si", 0.8333, 0.4997, 0.0546], ["Si", 0.0003, 0.834, 0.0548], ["Si", 0.0001, 0.3338, 0.0548], ["C", 0.1667, 0.5, 0.0686], ["C", 0.3333, 0.8333, 0.0686], ["C", 0.1667, 1.0, 0.0686], ["C", 0.3333, 0.3333, 0.0686], ["C", 0.5, 0.6667, 0.0686], ["C", 0.5, 0.1667, 0.0686], ["C", 0.6667, 0.5, 0.0686], ["C", 0.8333, 0.8333, 0.0686], ["C", 0.6667, 1.0, 0.0686], ["C", 0.8333, 0.3333, 0.0686], ["C", 0.0, 0.6667, 0.0686], ["C", 0.0, 0.1667, 0.0686], ["Si", 0.1667, 0.5, 0.1099], ["Si", 0.3333, 0.8333, 0.1099], ["Si", 0.1667, 1.0, 0.1099], ["Si", 0.3333, 0.3333, 0.1099], ["Si", 0.5, 0.6667, 0.1099], ["Si", 0.5, 0.1667, 0.1099], ["Si", 0.6667, 0.5, 0.1099], ["Si", 0.8333, 0.8333, 0.1099], ["Si", 0.6667, 1.0, 0.1099], ["Si", 0.8333, 0.3333, 0.1099], ["Si", 0.0, 0.6667, 0.1099], ["Si", 0.0, 0.1667, 0.1099], ["C", 0.1667, 0.6667, 0.1237], ["C", 0.3333, 0.0, 0.1237], ["C", 0.1667, 0.1667, 0.1237], ["C", 0.3333, 0.5, 0.1237], ["C", 0.5, 0.8333, 0.1237], ["C", 0.5, 0.3333, 0.1237], ["C", 0.6667, 0.6667, 0.1237], ["C", 0.8333, 0.0, 0.1237], ["C", 0.6667, 0.1667, 0.1237], ["C", 0.8333, 0.5, 0.1237], ["C", 0.0, 0.8333, 0.1237], ["C", 0.0, 0.3333, 0.1237], ["Si", 0.1667, 0.6667, 0.1649], ["Si", 0.3333, 0.0, 0.1649], ["Si", 0.1667, 0.1667, 0.1649], ["Si", 0.3333, 0.5, 0.1649], ["Si", 0.5, 0.8333, 0.1649], ["Si", 0.5, 0.3333, 0.1649], ["Si", 0.6667, 0.6667, 0.1649], ["Si", 0.8333, 0.0, 0.1649], ["Si", 0.6667, 0.1667, 0.1649], ["Si", 0.8333, 0.5, 0.1649], ["Si", 0.0, 0.8333, 0.1649], ["Si", 0.0, 0.3333, 0.1649], ["C", 1.0, 0.5, 0.1785], ["C", 0.1667, 0.8333, 0.1785], ["C", 0.0, 0.0, 0.1785], ["C", 0.1667, 0.3333, 0.1785], ["C", 0.3333, 0.6667, 0.1785], ["C", 0.3333, 0.1667, 0.1785], ["C", 0.5, 0.5, 0.1785], ["C", 0.6667, 0.8333, 0.1785], ["C", 0.5, 1.0, 0.1785], ["C", 0.6667, 0.3333, 0.1785], ["C", 0.8333, 0.6667, 0.1785], ["C", 0.8333, 0.1667, 0.1785], ["Si", 1.0, 0.5, 0.2199], ["Si", 0.1667, 0.8333, 0.2199], ["Si", 0.0, 0.0, 0.2199], ["Si", 0.1667, 0.3333, 0.2199], ["Si", 0.3333, 0.6667, 0.2199], ["Si", 0.3333, 0.1667, 0.2199], ["Si", 0.5, 0.5, 0.2199], ["Si", 0.6667, 0.8333, 0.2199], ["Si", 0.5, 1.0, 0.2199], ["Si", 0.6667, 0.3333, 0.2199], ["Si", 0.8333, 0.6667, 0.2199], ["Si", 0.8333, 0.1667, 0.2199], ["C", 0.1667, 0.6667, 0.2336], ["C", 0.3333, 0.0, 0.2336], ["C", 0.1667, 0.1667, 0.2336], ["C", 0.3333, 0.5, 0.2336], ["C", 0.5, 0.8333, 0.2336], ["C", 0.5, 0.3333, 0.2336], ["C", 0.6667, 0.6667, 0.2336], ["C", 0.8333, 0.0, 0.2336], ["C", 0.6667, 0.1667, 0.2336], ["C", 0.8333, 0.5, 0.2336], ["C", 0.0, 0.8333, 0.2336], ["C", 0.0, 0.3333, 0.2336], ["H", 0.1667, 0.6667, 0.257], ["H", 0.3333, 0.0, 0.257], ["H", 0.1667, 0.1667, 0.257], ["H", 0.3333, 0.5, 0.257], ["H", 0.5, 0.8333, 0.257], ["H", 0.5, 0.3333, 0.257], ["H", 0.6667, 0.6667, 0.257], ["H", 0.8333, 0.0, 0.257], ["H", 0.6667, 0.1667, 0.257], ["H", 0.8333, 0.5, 0.257], ["H", 0.0, 0.8333, 0.257], ["H", 0.0, 0.3333, 0.257], ["O", 0.5583, 0.4159, 0.7632], ["La", 0.5963, 0.293, 0.8715], ["La", 0.4987, 0.5796, 0.8616], ["O", 0.6759, 0.3354, 0.9625], ["O", 0.5757, 0.4269, 0.8315], ["O", 0.653, 0.8114, 0.6337], ["La", 0.4406, 0.5292, 0.7368], ["O", 0.8811, 0.7473, 0.8078], ["O", 0.7676, 0.2417, 0.8973], ["Sc", 0.8291, 0.345, 0.9371], ["O", 0.6718, 0.537, 0.887], ["O", 0.8158, 0.654, 0.6329], ["O", 0.6635, 0.3422, 0.635], ["O", 0.4712, 0.9911, 0.8901], ["La", 0.6905, 0.0104, 0.8691], ["O", 0.0634, 0.2301, 0.9112], ["O", 0.7402, 0.2378, 0.715], ["Sc", 0.9586, 0.6337, 0.6592], ["La", 0.2347, 0.5701, 0.8112], ["O", 0.4274, 0.9185, 0.6889], ["La", 0.187, 0.4875, 0.672], ["O", 0.7301, 0.9812, 0.6835], ["La", 0.1312, 0.1786, 0.8647], ["O", 0.6411, 0.1533, 0.8349], ["O", 0.6827, 0.7603, 0.7451], ["O", 0.4859, 0.0026, 0.9629], ["O", 0.161, 0.8611, 0.8465], ["O", 0.7874, 0.5842, 0.689], ["La", 0.7363, 0.0136, 0.7332], ["Sc", 0.1455, 0.1378, 0.7217], ["O", 0.2795, 0.3865, 0.8419], ["O", 0.3471, 0.2329, 0.8963], ["O", 0.0149, 0.0041, 0.6334], ["O", 0.4518, 0.6045, 0.9094], ["O", 0.7956, 0.054, 0.7931], ["O", 0.9572, 0.7932, 0.9084], ["O", 0.1218, 0.1068, 0.813], ["O", 0.3249, 0.6411, 0.9641], ["O", 0.3496, 0.1785, 0.6351], ["O", 0.7426, 0.9267, 0.911], ["La", 0.5121, 0.207, 0.7382], ["La", 0.1281, 0.8944, 0.7972], ["O", 0.1705, 0.8461, 0.9644], ["La", 0.896, 0.6958, 0.8635], ["O", 0.2298, 0.5535, 0.7321], ["La", 0.3191, 0.0332, 0.9281], ["La", 0.5735, 0.492, 0.6632], ["O", 0.761, 0.3041, 0.7757], ["O", 0.0257, 0.9647, 0.691], ["Sc", 0.2865, 0.8014, 0.8687], ["Sc", 0.0319, 0.1641, 0.7821], ["O", 0.9984, 0.5023, 0.9632], ["La", 0.258, 0.9934, 0.668], ["La", 0.3736, 0.3146, 0.8008], ["O", 0.6682, 0.8382, 0.9645], ["La", 0.2829, 0.7971, 0.7304], ["O", 0.4407, 0.3346, 0.703], ["La", 0.303, 0.3876, 0.936], ["La", 0.4741, 0.8189, 0.932], ["O", 0.0003, 0.0089, 0.9638], ["La", 0.8874, 0.7645, 0.7236], ["Sc", 0.5147, 0.8161, 0.663], ["La", 0.696, 0.797, 0.7999], ["O", 0.3388, 0.6712, 0.6352], ["O", 0.0505, 0.2356, 0.696], ["O", 0.4499, 0.8038, 0.841], ["O", 0.259, 0.0208, 0.7239], ["O", 0.2618, 0.779, 0.786], ["O", 0.2301, 0.7815, 0.9116], ["O", 0.8589, 0.6669, 0.9645], ["La", 0.7589, 0.4993, 0.7943], ["O", 0.9957, 0.4944, 0.6356], ["O", 0.2242, 0.2754, 0.7572], ["Sc", 0.8388, 0.255, 0.8133], ["O", 0.3812, 0.1035, 0.7878], ["O", 0.5142, 0.5082, 0.964], ["O", 0.1643, 0.5808, 0.8597], ["O", 0.9746, 0.0177, 0.7493], ["Sc", 0.0384, 0.6881, 0.9342], ["Sc", 0.9049, 0.0724, 0.9357], ["O", 0.9338, 0.5148, 0.9068], ["O", 0.8418, 0.1819, 0.963], ["O", 0.5048, 0.9906, 0.6348], ["O", 0.033, 0.3561, 0.7877], ["O", 0.1361, 0.8065, 0.6348], ["O", 0.087, 0.6459, 0.6927], ["O", 0.9396, 0.2239, 0.8503], ["O", 0.8487, 0.1624, 0.635], ["O", 0.4583, 0.6236, 0.6852], ["La", 0.4933, 0.9792, 0.8005], ["O", 0.1754, 0.3412, 0.6347], ["Sc", 0.9399, 0.0686, 0.666], ["Sc", 0.9693, 0.4097, 0.8732], ["La", 0.9652, 0.4313, 0.7395], ["O", 0.4522, 0.593, 0.7931], ["O", 0.7222, 0.7931, 0.8506], ["O", 0.5197, 0.9701, 0.7505], ["La", 0.6837, 0.1764, 0.666], ["La", 0.7136, 0.6857, 0.9301], ["O", 0.9573, 0.6315, 0.7549], ["O", 0.3279, 0.1915, 0.9639], ["O", 0.8639, 0.4453, 0.8399]]}, "structure_after_r2scan": {"lattice_angstrom": [[9.228, 5.328, 0.0], [-9.228, 5.328, 0.0], [0.0, 0.0, 45.808]], "sites_fractional": [["Si", 0.0007, 0.4969, 0.5998], ["Si", 0.1599, 0.8268, 0.5984], ["Si", 0.0015, 0.9983, 0.5988], ["Si", 0.1675, 0.329, 0.5995], ["Si", 0.3335, 0.669, 0.5991], ["Si", 0.3329, 0.1648, 0.6004], ["Si", 0.4987, 0.4994, 0.5888], ["Si", 0.6631, 0.8292, 0.5987], ["Si", 0.4994, 0.9955, 0.5988], ["Si", 0.6695, 0.3354, 0.5992], ["Si", 0.8314, 0.6649, 0.5973], ["Si", 0.8358, 0.1641, 0.5995], ["C", 0.1655, 0.6633, 0.5849], ["C", 0.3313, 0.9969, 0.5859], ["C", 0.1686, 0.1655, 0.5849], ["C", 0.3313, 0.4997, 0.5847], ["C", 0.4991, 0.8312, 0.5841], ["C", 0.5002, 0.3316, 0.5848], ["C", 0.6662, 0.6658, 0.5832], ["C", 0.8323, 0.9967, 0.5853], ["C", 0.6674, 0.1664, 0.5859], ["C", 0.8352, 0.4988, 0.5848], ["C", 0.9975, 0.8314, 0.584], ["C", 0.0014, 0.3315, 0.5856], ["Si", 0.1664, 0.6663, 0.5438], ["Si", 0.3321, 0.9989, 0.5442], ["Si", 0.1665, 0.1659, 0.5439], ["Si", 0.332, 0.5001, 0.5426], ["Si", 0.4997, 0.8334, 0.5434], ["Si", 0.4999, 0.3321, 0.5426], ["Si", 0.6674, 0.6675, 0.542], ["Si", 0.833, 0.9997, 0.544], ["Si", 0.6675, 0.1668, 0.5441], ["Si", 0.8346, 0.4995, 0.5437], ["Si", 0.9999, 0.8332, 0.5433], ["Si", 0.9998, 0.3327, 0.5441], ["C", 0.1667, 0.5, 0.5297], ["C", 0.3333, 0.8333, 0.5297], ["C", 0.1667, 1.0, 0.5297], ["C", 0.3333, 0.3333, 0.5297], ["C", 0.5, 0.6667, 0.5297], ["C", 0.5, 0.1667, 0.5297], ["C", 0.6667, 0.5, 0.5297], ["C", 0.8333, 0.8333, 0.5297], ["C", 0.6667, 1.0, 0.5297], ["C", 0.8333, 0.3333, 0.5297], ["C", 0.0, 0.6667, 0.5297], ["C", 0.0, 0.1667, 0.5297], ["Si", 0.1667, 0.5, 0.4883], ["Si", 0.3333, 0.8333, 0.4883], ["Si", 0.1667, 1.0, 0.4883], ["Si", 0.3333, 0.3333, 0.4883], ["Si", 0.5, 0.6667, 0.4883], ["Si", 0.5, 0.1667, 0.4883], ["Si", 0.6667, 0.5, 0.4883], ["Si", 0.8333, 0.8333, 0.4883], ["Si", 0.6667, 1.0, 0.4883], ["Si", 0.8333, 0.3333, 0.4883], ["Si", 0.0, 0.6667, 0.4883], ["Si", 0.0, 0.1667, 0.4883], ["C", 0.1667, 0.6667, 0.4745], ["C", 0.3333, 0.0, 0.4745], ["C", 0.1667, 0.1667, 0.4745], ["C", 0.3333, 0.5, 0.4745], ["C", 0.5, 0.8333, 0.4745], ["C", 0.5, 0.3333, 0.4745], ["C", 0.6667, 0.6667, 0.4745], ["C", 0.8333, 0.0, 0.4745], ["C", 0.6667, 0.1667, 0.4745], ["C", 0.8333, 0.5, 0.4745], ["C", 0.0, 0.8333, 0.4745], ["C", 0.0, 0.3333, 0.4745], ["Si", 0.1667, 0.6667, 0.4333], ["Si", 0.3333, 0.0, 0.4333], ["Si", 0.1667, 0.1667, 0.4333], ["Si", 0.3333, 0.5, 0.4333], ["Si", 0.5, 0.8333, 0.4333], ["Si", 0.5, 0.3333, 0.4333], ["Si", 0.6667, 0.6667, 0.4333], ["Si", 0.8333, 0.0, 0.4333], ["Si", 0.6667, 0.1667, 0.4333], ["Si", 0.8333, 0.5, 0.4333], ["Si", 0.0, 0.8333, 0.4333], ["Si", 0.0, 0.3333, 0.4333], ["C", 1.0, 0.5, 0.4197], ["C", 0.1667, 0.8333, 0.4197], ["C", 0.0, 0.0, 0.4197], ["C", 0.1667, 0.3333, 0.4197], ["C", 0.3333, 0.6667, 0.4197], ["C", 0.3333, 0.1667, 0.4197], ["C", 0.5, 0.5, 0.4197], ["C", 0.6667, 0.8333, 0.4197], ["C", 0.5, 1.0, 0.4197], ["C", 0.6667, 0.3333, 0.4197], ["C", 0.8333, 0.6667, 0.4197], ["C", 0.8333, 0.1667, 0.4197], ["Si", 1.0, 0.5, 0.3784], ["Si", 0.1667, 0.8333, 0.3784], ["Si", 0.0, 0.0, 0.3784], ["Si", 0.1667, 0.3333, 0.3784], ["Si", 0.3333, 0.6667, 0.3784], ["Si", 0.3333, 0.1667, 0.3784], ["Si", 0.5, 0.5, 0.3784], ["Si", 0.6667, 0.8333, 0.3784], ["Si", 0.5, 1.0, 0.3784], ["Si", 0.6667, 0.3333, 0.3784], ["Si", 0.8333, 0.6667, 0.3784], ["Si", 0.8333, 0.1667, 0.3784], ["C", 0.1667, 0.6667, 0.3646], ["C", 0.3333, 0.0, 0.3646], ["C", 0.1667, 0.1667, 0.3646], ["C", 0.3333, 0.5, 0.3646], ["C", 0.5, 0.8333, 0.3646], ["C", 0.5, 0.3333, 0.3646], ["C", 0.6667, 0.6667, 0.3646], ["C", 0.8333, 0.0, 0.3646], ["C", 0.6667, 0.1667, 0.3646], ["C", 0.8333, 0.5, 0.3646], ["C", 0.0, 0.8333, 0.3646], ["C", 0.0, 0.3333, 0.3646], ["H", 0.1667, 0.6667, 0.3413], ["H", 0.3333, 0.0, 0.3413], ["H", 0.1667, 0.1667, 0.3413], ["H", 0.3333, 0.5, 0.3413], ["H", 0.5, 0.8333, 0.3413], ["H", 0.5, 0.3333, 0.3413], ["H", 0.6667, 0.6667, 0.3413], ["H", 0.8333, 0.0, 0.3413], ["H", 0.6667, 0.1667, 0.3413], ["H", 0.8333, 0.5, 0.3413], ["H", 0.0, 0.8333, 0.3413], ["H", 0.0, 0.3333, 0.3413], ["Si", 0.0003, 0.5047, 0.9992], ["Si", 0.1672, 0.8383, 0.9998], ["Si", 0.9973, 0.9996, 0.9994], ["Si", 0.1658, 0.3337, 0.0089], ["Si", 0.3289, 0.6631, 0.9993], ["Si", 0.3349, 0.1735, 0.9993], ["Si", 0.5067, 0.5024, 0.9993], ["Si", 0.6659, 0.8344, 0.9997], ["Si", 0.4962, 0.0014, 0.9985], ["Si", 0.6676, 0.3348, 0.9983], ["Si", 0.8384, 0.6676, 0.9998], ["Si", 0.8311, 0.1665, 0.9994], ["C", 0.1663, 0.6688, 0.0133], ["C", 0.3333, 0.0052, 0.0133], ["C", 0.1651, 0.166, 0.0141], ["C", 0.3358, 0.4999, 0.0138], ["C", 0.4969, 0.8328, 0.0127], ["C", 0.5024, 0.3355, 0.0133], ["C", 0.6699, 0.6691, 0.0133], ["C", 0.8326, 0.002, 0.0135], ["C", 0.6657, 0.1668, 0.0127], ["C", 0.8334, 0.4994, 0.0138], ["C", 0.0007, 0.8363, 0.0139], ["C", 0.9986, 0.3353, 0.0133], ["Si", 0.1664, 0.6677, 0.0545], ["Si", 0.3338, 0.0011, 0.0544], ["Si", 0.1664, 0.1655, 0.0558], ["Si", 0.3347, 0.5005, 0.0558], ["Si", 0.4991, 0.8337, 0.0542], ["Si", 0.5014, 0.3336, 0.0545], ["Si", 0.6677, 0.6669, 0.0545], ["Si", 0.8324, 0.9997, 0.0546], ["Si", 0.6658, 0.166, 0.0542], ["Si", 0.8332, 0.5001, 0.0546], ["Si", 0.9996, 0.8335, 0.0547], ["Si", 0.9987, 0.3336, 0.0557], ["C", 0.1667, 0.5, 0.0686], ["C", 0.3333, 0.8333, 0.0686], ["C", 0.1667, 1.0, 0.0686], ["C", 0.3333, 0.3333, 0.0686], ["C", 0.5, 0.6667, 0.0686], ["C", 0.5, 0.1667, 0.0686], ["C", 0.6667, 0.5, 0.0686], ["C", 0.8333, 0.8333, 0.0686], ["C", 0.6667, 1.0, 0.0686], ["C", 0.8333, 0.3333, 0.0686], ["C", 0.0, 0.6667, 0.0686], ["C", 0.0, 0.1667, 0.0686], ["Si", 0.1667, 0.5, 0.1099], ["Si", 0.3333, 0.8333, 0.1099], ["Si", 0.1667, 1.0, 0.1099], ["Si", 0.3333, 0.3333, 0.1099], ["Si", 0.5, 0.6667, 0.1099], ["Si", 0.5, 0.1667, 0.1099], ["Si", 0.6667, 0.5, 0.1099], ["Si", 0.8333, 0.8333, 0.1099], ["Si", 0.6667, 1.0, 0.1099], ["Si", 0.8333, 0.3333, 0.1099], ["Si", 0.0, 0.6667, 0.1099], ["Si", 0.0, 0.1667, 0.1099], ["C", 0.1667, 0.6667, 0.1237], ["C", 0.3333, 0.0, 0.1237], ["C", 0.1667, 0.1667, 0.1237], ["C", 0.3333, 0.5, 0.1237], ["C", 0.5, 0.8333, 0.1237], ["C", 0.5, 0.3333, 0.1237], ["C", 0.6667, 0.6667, 0.1237], ["C", 0.8333, 0.0, 0.1237], ["C", 0.6667, 0.1667, 0.1237], ["C", 0.8333, 0.5, 0.1237], ["C", 0.0, 0.8333, 0.1237], ["C", 0.0, 0.3333, 0.1237], ["Si", 0.1667, 0.6667, 0.1649], ["Si", 0.3333, 0.0, 0.1649], ["Si", 0.1667, 0.1667, 0.1649], ["Si", 0.3333, 0.5, 0.1649], ["Si", 0.5, 0.8333, 0.1649], ["Si", 0.5, 0.3333, 0.1649], ["Si", 0.6667, 0.6667, 0.1649], ["Si", 0.8333, 0.0, 0.1649], ["Si", 0.6667, 0.1667, 0.1649], ["Si", 0.8333, 0.5, 0.1649], ["Si", 0.0, 0.8333, 0.1649], ["Si", 0.0, 0.3333, 0.1649], ["C", 1.0, 0.5, 0.1785], ["C", 0.1667, 0.8333, 0.1785], ["C", 0.0, 0.0, 0.1785], ["C", 0.1667, 0.3333, 0.1785], ["C", 0.3333, 0.6667, 0.1785], ["C", 0.3333, 0.1667, 0.1785], ["C", 0.5, 0.5, 0.1785], ["C", 0.6667, 0.8333, 0.1785], ["C", 0.5, 1.0, 0.1785], ["C", 0.6667, 0.3333, 0.1785], ["C", 0.8333, 0.6667, 0.1785], ["C", 0.8333, 0.1667, 0.1785], ["Si", 1.0, 0.5, 0.2199], ["Si", 0.1667, 0.8333, 0.2199], ["Si", 0.0, 0.0, 0.2199], ["Si", 0.1667, 0.3333, 0.2199], ["Si", 0.3333, 0.6667, 0.2199], ["Si", 0.3333, 0.1667, 0.2199], ["Si", 0.5, 0.5, 0.2199], ["Si", 0.6667, 0.8333, 0.2199], ["Si", 0.5, 1.0, 0.2199], ["Si", 0.6667, 0.3333, 0.2199], ["Si", 0.8333, 0.6667, 0.2199], ["Si", 0.8333, 0.1667, 0.2199], ["C", 0.1667, 0.6667, 0.2336], ["C", 0.3333, 0.0, 0.2336], ["C", 0.1667, 0.1667, 0.2336], ["C", 0.3333, 0.5, 0.2336], ["C", 0.5, 0.8333, 0.2336], ["C", 0.5, 0.3333, 0.2336], ["C", 0.6667, 0.6667, 0.2336], ["C", 0.8333, 0.0, 0.2336], ["C", 0.6667, 0.1667, 0.2336], ["C", 0.8333, 0.5, 0.2336], ["C", 0.0, 0.8333, 0.2336], ["C", 0.0, 0.3333, 0.2336], ["H", 0.1667, 0.6667, 0.257], ["H", 0.3333, 0.0, 0.257], ["H", 0.1667, 0.1667, 0.257], ["H", 0.3333, 0.5, 0.257], ["H", 0.5, 0.8333, 0.257], ["H", 0.5, 0.3333, 0.257], ["H", 0.6667, 0.6667, 0.257], ["H", 0.8333, 0.0, 0.257], ["H", 0.6667, 0.1667, 0.257], ["H", 0.8333, 0.5, 0.257], ["H", 0.0, 0.8333, 0.257], ["H", 0.0, 0.3333, 0.257], ["O", 0.5452, 0.4131, 0.7635], ["La", 0.5901, 0.2908, 0.8717], ["La", 0.4971, 0.5804, 0.8605], ["O", 0.6742, 0.3348, 0.9628], ["O", 0.5645, 0.4245, 0.8314], ["O", 0.6464, 0.803, 0.6334], ["La", 0.433, 0.5267, 0.7358], ["O", 0.877, 0.7416, 0.807], ["O", 0.7612, 0.2406, 0.8977], ["Sc", 0.8266, 0.3421, 0.9376], ["O", 0.6692, 0.5357, 0.8871], ["O", 0.8123, 0.6571, 0.6323], ["O", 0.665, 0.3439, 0.6348], ["O", 0.4629, 0.9909, 0.8912], ["La", 0.6816, 0.0048, 0.869], ["O", 0.0562, 0.2255, 0.9126], ["O", 0.7312, 0.2283, 0.7151], ["Sc", 0.9536, 0.6379, 0.6578], ["La", 0.2235, 0.5706, 0.8123], ["O", 0.424, 0.9189, 0.689], ["La", 0.1863, 0.4808, 0.671], ["O", 0.7199, 0.9757, 0.6822], ["La", 0.1217, 0.1768, 0.865], ["O", 0.6287, 0.1479, 0.8359], ["O", 0.6684, 0.7465, 0.7435], ["O", 0.4824, 0.999, 0.9629], ["O", 0.1568, 0.8702, 0.8472], ["O", 0.7796, 0.5688, 0.6878], ["La", 0.7208, 0.9957, 0.7317], ["Sc", 0.1262, 0.1294, 0.7234], ["O", 0.2694, 0.389, 0.8429], ["O", 0.341, 0.2351, 0.897], ["O", 0.0132, 0.0035, 0.6339], ["O", 0.4471, 0.5992, 0.909], ["O", 0.7833, 0.0485, 0.7951], ["O", 0.9551, 0.793, 0.9086], ["O", 0.1115, 0.1068, 0.8139], ["O", 0.3194, 0.6356, 0.9645], ["O", 0.3507, 0.1753, 0.6355], ["O", 0.7344, 0.9209, 0.9107], ["La", 0.507, 0.2047, 0.7388], ["La", 0.1229, 0.8983, 0.7972], ["O", 0.1672, 0.8441, 0.9646], ["La", 0.8938, 0.6968, 0.8631], ["O", 0.2073, 0.5501, 0.7254], ["La", 0.3128, 0.0278, 0.9282], ["La", 0.568, 0.4842, 0.6632], ["O", 0.7425, 0.2913, 0.7765], ["O", 0.0087, 0.965, 0.6923], ["Sc", 0.2783, 0.8034, 0.8691], ["Sc", 0.0156, 0.1581, 0.7835], ["O", 0.9957, 0.4998, 0.9635], ["La", 0.2353, 0.9827, 0.6694], ["La", 0.3615, 0.3147, 0.8008], ["O", 0.6692, 0.8398, 0.9643], ["La", 0.2719, 0.7971, 0.7301], ["O", 0.4489, 0.3439, 0.703], ["La", 0.3054, 0.3804, 0.9335], ["La", 0.4665, 0.8124, 0.9322], ["O", 0.0005, 0.0121, 0.9641], ["La", 0.8866, 0.7508, 0.7219], ["Sc", 0.5082, 0.8125, 0.6623], ["La", 0.6932, 0.7934, 0.7983], ["O", 0.3342, 0.6677, 0.6347], ["O", 0.0413, 0.2342, 0.6961], ["O", 0.4379, 0.8007, 0.8423], ["O", 0.2505, 0.0264, 0.7253], ["O", 0.2495, 0.7755, 0.7863], ["O", 0.2258, 0.7769, 0.9124], ["O", 0.8554, 0.6661, 0.9646], ["La", 0.7484, 0.4936, 0.7938], ["O", 0.001, 0.4987, 0.6363], ["O", 0.2054, 0.2745, 0.7576], ["Sc", 0.8254, 0.2503, 0.8144], ["O", 0.3739, 0.1034, 0.7885], ["O", 0.5097, 0.5069, 0.9639], ["O", 0.1459, 0.5852, 0.8596], ["O", 0.9596, 0.008, 0.7517], ["Sc", 0.0327, 0.6854, 0.9347], ["Sc", 0.8953, 0.064, 0.936], ["O", 0.929, 0.5126, 0.9076], ["O", 0.8422, 0.1812, 0.9633], ["O", 0.5035, 0.9837, 0.6342], ["O", 0.0196, 0.3526, 0.7891], ["O", 0.1332, 0.8069, 0.6336], ["O", 0.0839, 0.7297, 0.6921], ["O", 0.9289, 0.2202, 0.8511], ["O", 0.8439, 0.1638, 0.6354], ["O", 0.4502, 0.6162, 0.684], ["La", 0.4853, 0.976, 0.8007], ["O", 0.1822, 0.3389, 0.6346], ["Sc", 0.9306, 0.0676, 0.6657], ["Sc", 0.9581, 0.4066, 0.8736], ["La", 0.9513, 0.4078, 0.7411], ["O", 0.4426, 0.5949, 0.7936], ["O", 0.7193, 0.7934, 0.8495], ["O", 0.5114, 0.9614, 0.7508], ["La", 0.6669, 0.1676, 0.6661], ["La", 0.7088, 0.6815, 0.9298], ["O", 0.9441, 0.6103, 0.7536], ["O", 0.3243, 0.1907, 0.9641], ["O", 0.8493, 0.4377, 0.8402]]}, "definitions": "The barrier for holes is the channel's valence edge less the insulator's, and that for electrons is the insulator's conduction edge less the channel's. By our own rule, the glass's valence edge passes over one filled level for every 20 anions, which in oxides usually puts it 0.2 to 0.7 eV under the highest, and with nitrogen can put it further. Its conduction edge passes over up to as many empty levels that are spread over fewer than ten atoms.", "run_times": ["r²SCAN and HSE06 on the channel's crystal (8 atoms): 8 s on 16 vCPUs (Intel Xeon).", "melt, quench and vibrations of the glass with PET-MAD, 6 runs (100 atoms): 1,691 to 1,967 s each on 4 vCPUs (AMD EPYC).", "r²SCAN relaxation of the glass in the DFT code, 6 runs (100 atoms): 163 to 811 s each on 16 vCPUs (AMD EPYC, Intel Xeon).", "levels of the glass in the DFT code, once with HSE06 and twice with dielectric-dependent PBE0, 6 runs (100 atoms): 260 to 1,423 s each on 16 vCPUs (AMD EPYC, Intel Xeon).", "melt and quench of the insulator on the channel with PET-MAD, 10 runs (270 atoms): 634 to 1,962 s each on 16 vCPUs (AMD EPYC, Intel Xeon).", "r²SCAN relaxation of the stack in the DFT code, 10 runs (366 atoms): 245 to 580 s each on 16 vCPUs (AMD EPYC, Intel Xeon)."]}